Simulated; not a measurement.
{"formula": "Y2ZnO4", "space_group": "Fd-3m", "property": "refractive index and optical absorption", "method": {"name": "r²SCAN by independent particles, moved to HSE06's gap, without excitons, local fields, phonons or spin–orbit coupling", "program": "dft", "known_error": "In our tests on 54 crystals with direct gaps over 1.2 eV, it missed the refractive index measured below the gap by 3% on average, while Abbe numbers were about a quarter too high, and absorption near the edge was often only half the measured."}, "notes": ["The remaining notes are on the crystal's structure and ground state.", "The gap in r²SCAN is typically 20 to 30% too narrow, by our tests."], "caution": "The crystal's structure or ground state is in some doubt; see the notes after the results.", "structure": {"origin_choice": 2, "cell": {"a": 9.265}, "sites": [["Y", "16c", 0, 0, 0], ["Zn", "8b", 0.375, 0.375, 0.375], ["O", "32e", 0.2448, 0.2448, 0.2448]], "relaxed_in": "r²SCAN", "starting_structure": "a calculated one from the Open Quantum Materials Database"}, "values": {"refractive_index_at_long_wavelengths": 1.9, "electronic_permittivity": 3.62, "refractive_index_at_589_nm": 1.94, "abbe_number": 36, "onset_of_direct_absorption_at_1_per_μm_eV": 4.28, "onset_above_band_gap_eV": 0.03, "onset_of_direct_absorption_at_10_per_μm_eV": 5.58, "direct_absorption_at_589_nm_per_μm": 0, "efficiency_of_an_ideal_solar_cell_0.5_μm_thick_by_direct_absorption_percent": 0.0}, "ground_state": {"method": "r²SCAN", "program": "dft", "energy_above_hull_meV_per_atom": 196, "magnetic_order": "none"}, "notes_on_the_results": {"notes": ["Every transition is moved up by 1.06 eV, which makes the least direct gap 4.25 eV, as in HSE06. That is also its band gap.", "The transition across r²SCAN's least direct gap, at Γ, is allowed: its Kane energy 2|p|²/m is 2.91 eV, as a mean over polarisations. That is summed over the 3 transitions within about 0.03 eV of the lowest.", "Up to 11 eV, the mean ε₂, smoothed by 0.1 eV, has a peak of 4.6 at 7.5 eV.", "The onsets share the error of HSE06's gap. In our tests on crystals other than halides to which it gave 4 to 6 eV, HSE06 missed 14 measured band gaps by 0.4 eV on average, nearly always too narrow, and 28 edges of absorption by as much, either way.", "The remaining notes are on the crystal's structure and ground state.", "Another structure of this formula, one built by analogy with a form of Y₂HgO₄, in space group C2/m, lies 133 meV per atom below the crystal."]}, "run_times": {"this_property": ["HSE06 single point with band energies (14 atoms, 3×3×3 k-mesh, bands at 3 k-points): 12 s on 16 vCPUs (AMD EPYC).", "r²SCAN single point with independent-particle optics (14 atoms, 5×5×5 k-mesh, 121 bands, k·p interpolation between the k-points): 27 s on 4 vCPUs (AMD EPYC).", "r²SCAN single point with independent-particle optics (14 atoms, 5×5×5 k-mesh, 1 k-point for the optics, 43 empty bands): 9 s on 4 vCPUs (AMD EPYC).", "Together these used 5.6 vCPU-minutes."]}}